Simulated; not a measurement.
{"material": "amorphous In₈₁Hf₁₉ oxide", "family": "amorphous oxide semiconductors", "design": {"base": "In", "second": "Hf", "second_percent": 19, "third": null, "third_percent": 0, "fourth": null, "fourth_percent": 0}, "nominal_atomic_percent": {"Hf": 7.32, "In": 31.21, "O": 61.46}, "method": "One cell of this glass, which learned potentials quenched from the melt and DFT then relaxed. One cell's values scatter about the glass's. Springs kept the hot anions from pairing. So fast a quench leaves more disorder than a real glass has, and the composition may really crystallise or unmix. VASP then calculated the cells in r²SCAN+rVV10 at one k-point, without spin. A cell counts as relaxed if no force is over 0.15 eV/Å. A learned potential proposes how the ions follow a strain or a field, and directions in which it slides are pinned. That can leave one cell's modulus a fifth too high. The moduli are Voigt's averages, an upper bound. Neighbours are counted within 1.32 times the cation's usual distance to its three nearest anions, and their means are over the cations. The mean bond length averages each kind of bond's median. The formation energy is from the elements' crystals and molecules, whose runs had their own cutoff and k-meshes, with no correction. The electrons' responses are plain r²SCAN's. ε∞ is from our DFT code, by perturbation theory on a 3×3×3 mesh, with the cells as VASP had relaxed them. The ions' part of κ is VASP's, with Born charges from a finite field at one k-point. The spectrum is VASP's, of independent electrons on a 3×3×3 mesh, with the empty bands raised by HSE06's shift. Tauc's line is fitted where α is 30,000 to 200,000 per cm, and no gap is given where it ends well below the cells' lowest transitions. The index is at 633 nm, from our DFT code's ε∞, with that spectrum's dispersion.", "check_against_measurements": {"summary": "Against measurements on dense films and bulk glasses of oxides and oxynitrides, this method's mean error, and its root-mean-square error in a change, were: density 1% low and 5% (45 cases); Young's modulus 18% low and 21% (29 cases); index 1% high and 3% (34 cases); dielectric constant κ 3% low and 37% (76 cases); Tauc gap 13% low and 23% (31 cases, and 1 with no value). Over amorphous materials of all sorts, they were 1% high and 2% for 50 bond lengths, and 1% high and 13% for 53 coordination numbers. No formation energy or thermal conductivity was compared. Those cases had ε∞ from VASP's finite field at one k-point, so the index and κ with our DFT code's ε∞ haven't been compared with measurements.", "properties": {"density": {"bar": "met", "least_change_taken_as_resolved": "12%"}, "Young's modulus": {"bar": "missed, with an error in a change of 21% (23% among films), against a bar of 11% and 64% for predicting no change", "least_change_taken_as_resolved": "26%"}, "refractive index": {"bar": "missed, with an error in a change of 4.1% among films, against a bar of 3.5% and 19% for predicting no change", "least_change_taken_as_resolved": "7%"}, "dielectric constant κ": {"bar": "missed, with an error in a change of 37% (45% among films), against a bar of 15% and 90% for predicting no change", "least_change_taken_as_resolved": "57%"}, "mean bond length": {"bar": "missed, with an error in a change of 2.7% among films, against a bar of 2% and 22% for predicting no change", "least_change_taken_as_resolved": "4%"}, "mean coordination number": {"bar": "missed, with an error in a change of 13% (15% among films), against a bar of 10% and 69% for predicting no change", "least_change_taken_as_resolved": "17%"}}}, "atoms_in_the_cell": {"Hf": 8, "In": 32, "O": 64}, "density_g_per_cm3": 7.424, "youngs_modulus_gpa": 119.333, "mean_coordination": 5.7, "mean_bond_length_angstrom": 2.144, "formation_energy_ev_per_atom": -2.219, "static_dielectric_constant": 16.763, "refractive_index": 2.138, "bulk_modulus_gpa": 115.696, "shear_modulus_gpa": 44.926, "electronic_dielectric_constant": 4.369, "hse06_gap_between_levels_at_gamma_ev": 2.759, "failures": [], "structure_from_the_learned_potential": {"cubic_cell_side_angstrom": 11.096, "positions_angstrom": {"Hf": [[6.336, 10.182, 10.091], [1.109, 6.385, 9.516], [5.154, 8.535, 4.91], [9.249, 9.007, 5.08], [9.03, 3.287, 5.678], [8.286, 4.347, 8.768], [5.669, 2.488, 7.553], [8.359, 7.14, 10.899]], "In": [[2.352, 6.499, 3.653], [8.686, 0.598, 8.438], [3.391, 1.216, 4.61], [1.19, 1.459, 1.304], [0.11, 0.7, 6.05], [3.027, 4.052, 6.688], [10.476, 7.203, 2.74], [2.724, 7.315, 6.839], [6.697, 2.764, 3.353], [3.019, 3.819, 10.088], [7.724, 8.032, 7.726], [9.314, 0.822, 3.286], [6.647, 0.105, 5.501], [5.065, 6.678, 8.943], [6.175, 5.239, 6.105], [3.519, 10.589, 7.335], [6.098, 4.027, 0.012], [10.848, 9.687, 0.497], [1.155, 0.687, 9.344], [0.048, 4.726, 0.756], [1.388, 9.652, 3.913], [7.222, 6.0, 3.165], [10.77, 6.195, 6.102], [4.305, 10.231, 2.165], [7.35, 9.122, 2.203], [9.044, 1.759, 0.311], [0.698, 3.668, 3.861], [0.102, 3.394, 8.571], [10.755, 9.011, 8.431], [3.929, 3.708, 2.255], [4.796, 7.039, 1.16], [2.78, 9.223, 10.178]], "O": [[4.28, 8.719, 6.783], [8.84, 8.954, 0.705], [10.371, 10.811, 9.593], [4.98, 10.552, 4.33], [7.685, 9.821, 8.639], [4.525, 1.017, 6.441], [6.047, 10.316, 1.016], [0.765, 5.573, 2.719], [1.29, 2.533, 10.382], [6.846, 0.875, 7.426], [2.217, 2.92, 5.133], [1.967, 3.045, 2.325], [10.392, 0.406, 1.444], [5.894, 6.679, 4.689], [1.685, 10.867, 0.068], [5.015, 3.542, 5.924], [2.995, 8.244, 4.509], [6.367, 8.037, 10.017], [9.589, 1.757, 6.932], [8.028, 10.295, 3.824], [7.918, 1.763, 2.033], [4.308, 2.957, 0.371], [0.665, 8.718, 2.145], [10.495, 2.95, 1.416], [9.948, 10.027, 6.798], [5.356, 8.464, 2.87], [9.333, 2.701, 9.491], [6.995, 9.085, 5.848], [9.047, 7.379, 6.281], [6.906, 7.043, 1.372], [2.556, 0.1, 2.828], [7.775, 1.738, 4.813], [4.718, 5.582, 10.659], [6.926, 6.095, 7.928], [6.216, 4.367, 2.071], [1.908, 5.386, 11.067], [7.566, 4.431, 4.491], [10.483, 2.132, 4.478], [8.551, 7.677, 3.488], [3.893, 2.983, 8.403], [6.574, 3.26, 9.264], [1.103, 1.806, 7.617], [10.234, 4.726, 4.753], [3.582, 8.669, 0.87], [10.593, 5.138, 9.769], [1.891, 5.751, 5.585], [11.078, 7.906, 4.687], [3.88, 5.752, 2.56], [9.832, 4.507, 7.297], [7.78, 5.225, 10.504], [4.482, 10.401, 9.331], [7.429, 3.623, 7.0], [4.279, 5.87, 7.129], [2.025, 10.896, 5.605], [10.592, 10.523, 4.326], [9.275, 7.614, 9.182], [7.61, 0.681, 10.304], [1.816, 10.005, 8.384], [0.687, 8.26, 10.267], [3.029, 7.373, 9.079], [1.796, 4.75, 8.331], [9.726, 6.287, 1.059], [4.747, 2.125, 3.3], [0.713, 7.304, 7.591]]}}, "structure_relaxed_by_dft": {"cubic_cell_side_angstrom": 11.107, "positions_angstrom": {"Hf": [[6.34, 10.202, 10.106], [1.097, 6.392, 9.517], [5.167, 8.546, 4.915], [9.241, 9.026, 5.087], [9.042, 3.301, 5.674], [8.306, 4.375, 8.782], [5.68, 2.502, 7.558], [8.356, 7.155, 10.918]], "In": [[2.363, 6.505, 3.647], [8.699, 0.599, 8.439], [3.396, 1.222, 4.618], [1.203, 1.449, 1.301], [0.12, 0.709, 6.055], [3.028, 4.064, 6.688], [10.489, 7.193, 2.762], [2.731, 7.322, 6.84], [6.707, 2.773, 3.354], [3.023, 3.829, 10.102], [7.738, 8.041, 7.729], [9.331, 0.824, 3.285], [6.646, 0.122, 5.509], [5.072, 6.682, 8.964], [6.189, 5.254, 6.123], [3.526, 10.601, 7.346], [6.107, 4.018, 0.014], [10.862, 9.686, 0.512], [1.172, 0.685, 9.356], [0.03, 4.732, 0.747], [1.389, 9.657, 3.929], [7.241, 6.009, 3.172], [10.791, 6.206, 6.111], [4.297, 10.236, 2.165], [7.355, 9.136, 2.212], [9.059, 1.76, 0.305], [0.703, 3.67, 3.851], [0.099, 3.39, 8.567], [10.758, 9.024, 8.445], [3.933, 3.697, 2.249], [4.803, 7.04, 1.165], [2.778, 9.217, 10.188]], "O": [[4.294, 8.732, 6.791], [8.84, 8.975, 0.698], [10.391, 10.836, 9.601], [4.983, 10.559, 4.341], [7.698, 9.825, 8.661], [4.519, 1.033, 6.457], [6.043, 10.32, 1.016], [0.772, 5.572, 2.715], [1.293, 2.536, 10.395], [6.85, 0.879, 7.44], [2.217, 2.923, 5.135], [1.977, 3.027, 2.327], [10.41, 0.403, 1.443], [5.912, 6.69, 4.695], [1.699, 10.87, 0.069], [5.028, 3.556, 5.925], [3.005, 8.248, 4.53], [6.374, 8.049, 10.048], [9.614, 1.77, 6.941], [8.035, 10.315, 3.83], [7.937, 1.782, 2.031], [4.314, 2.938, 0.363], [0.666, 8.717, 2.164], [10.505, 2.951, 1.418], [9.94, 10.043, 6.811], [5.349, 8.472, 2.876], [9.337, 2.707, 9.496], [7.012, 9.102, 5.851], [9.048, 7.38, 6.276], [6.914, 7.051, 1.381], [2.55, 0.097, 2.837], [7.793, 1.749, 4.818], [4.726, 5.579, 10.677], [6.939, 6.101, 7.956], [6.224, 4.375, 2.073], [1.896, 5.388, 11.068], [7.583, 4.437, 4.5], [10.501, 2.136, 4.481], [8.56, 7.699, 3.492], [3.906, 3.015, 8.413], [6.586, 3.292, 9.263], [1.123, 1.801, 7.627], [10.25, 4.731, 4.751], [3.581, 8.667, 0.87], [10.581, 5.144, 9.771], [1.903, 5.753, 5.579], [11.083, 7.92, 4.708], [3.881, 5.742, 2.553], [9.846, 4.519, 7.29], [7.785, 5.237, 10.523], [4.483, 10.41, 9.338], [7.45, 3.627, 7.009], [4.291, 5.882, 7.139], [2.03, 10.904, 5.616], [10.595, 10.527, 4.336], [9.284, 7.607, 9.189], [7.613, 0.687, 10.316], [1.814, 10.006, 8.392], [0.675, 8.26, 10.288], [3.03, 7.367, 9.092], [1.778, 4.762, 8.319], [9.72, 6.295, 1.077], [4.758, 2.117, 3.303], [0.716, 7.324, 7.6]]}}, "run_times": ["r²SCAN response to a field in our DFT code, 4 runs (101 to 104 atoms): 33 to 40 s each on one H100."]}